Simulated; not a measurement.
{"formula": "Bi2CuPaS6", "space_group": "R3", "property": "refractive index and optical absorption", "method": {"name": "r²SCAN with spin–orbit coupling, by independent particles, with the shift that would give HSE06's gap without the coupling, and without excitons, local fields or phonons", "program": "dft", "known_error": "In our tests it missed 15 measured gaps of compounds of Tl, Pb or Bi by 0.4 eV on average, mostly too low, and eight refractive indices were 4% too high."}, "notes": ["Each transition is smeared by 0.1 eV, which limits how well an onset is placed.", "r²SCAN misplaces the f levels of Pa, so the transitions from or to them are unreliable.", "The remaining notes are on the crystal's structure and ground state.", "Few compounds of Pa have been made, so a missing competing phase is likelier than usual.", "The ground state's two gaps alone don't show whether spin–orbit coupling has inverted the bands.", "r²SCAN+rVV10 puts Cu's and Ag's filled d levels too high, so such a compound's gap is typically 0.6 to 1.1 eV too narrow, and can close.", "With spin–orbit coupling a gap in r²SCAN+rVV10 is usually too narrow, unless the bands are inverted, so it needn't be nearer the real one than the gap without."], "values": {"refractive_index_at_long_wavelengths": 3.12, "electronic_permittivity": 9.72, "refractive_index_at_589_nm": 3.83, "refractive_index_at_589_nm_by_polarisation": {"across c": 3.91, "along c": 3.66}, "birefringence_at_long_wavelengths": 0.211, "birefringence_at_589_nm": 0.252, "abbe_number": null, "onset_of_direct_absorption_at_1_per_μm_eV": 1.81, "onset_above_band_gap_eV": 0.04, "onset_of_direct_absorption_at_10_per_μm_eV": 1.99, "direct_absorption_at_589_nm_per_μm": 14, "efficiency_of_an_ideal_solar_cell_0.5_μm_thick_by_direct_absorption_percent": 26.1}, "structure": {"cell": {"a": 6.839, "c": 18.613}, "sites": [["Bi", "3a", 0, 0, 0], ["Bi", "3a", 0, 0, 0.4878], ["Cu", "3a", 0, 0, 0.2336], ["Pa", "3a", 0, 0, 0.8039], ["S", "9b", 0.0052, 0.6341, 0.0612], ["S", "9b", 0.0119, 0.3757, 0.5608]], "relaxed_in": "r²SCAN+rVV10", "starting_structure": "a calculated one from the Alexandria database"}, "ground_state": {"method": "r²SCAN+rVV10", "program": "dft", "energy_above_hull_meV_per_atom": 79, "magnetic_order": "none"}, "notes_on_the_results": {"notes": ["Every transition is moved up by 0.82 eV, which without the coupling would make the least direct gap 2.35 eV, as in HSE06. The coupling narrows r²SCAN's least direct gap by 0.54 eV, to 0.99 eV, which the shift makes 1.81 eV. It narrows r²SCAN's band gap by 0.54 eV, and the same change turns the 2.31 eV in HSE06 into 1.77 eV.", "Up to 9 eV, the mean ε₂, smoothed by 0.1 eV, has a peak of 11 at 3.8 eV.", "Light of 589 nm lies above the direct gap, so the index there is the real part of a complex one, which we haven't tested and which can change fast with the wavelength. The mean index doesn't rise from 656 nm to 486, where it is 3.90 and 3.89, so it has no Abbe number.", "Sunlight (AM1.5G) offers 20.4 mA/cm² above the band gap of 1.77 eV, of which a film 500 nm thick on a mirror, with no reflection at its front, absorbs 19.3. With only the radiative loss of a perfect absorber with that gap, a film's efficiency would be 26.1%.", "Without the coupling, by the same functional and shift, absorption would reach 1 per μm at 2.35 eV, which is 0.04 eV above its band gap of 2.31 eV; the index at 589 nm would be 3.50; a film's efficiency would be 15.0%.", "HSE06's own gap with the coupling is 1.41 eV, where this spectrum takes 1.77."]}, "run_times": {"this_property": ["r²SCAN single point, 2 runs (10 atoms): 12 s (50 k-points) and 27 s (196 k-points) on 4 vCPUs (Intel Xeon).", "r²SCAN single point with band energies, 3 runs (10 atoms, 50 k-points): from 18 s (bands at 15 k-points) to 29 s (bands at 52 k-points) on 4 vCPUs (Intel Xeon), summing to 75 s.", "HSE06 single point with band energies (10 atoms, 4×4×4 k-mesh, bands at 3 k-points): 91 s on 16 vCPUs (Intel Xeon).", "r²SCAN+SOC single point with band energies (10 atoms, 50 k-points, with a search for the band edges over many further k-points): 15 s on 16 vCPUs (Intel Xeon).", "r²SCAN+SOC single point with independent-particle optics (10 atoms, 98 k-points, 2,646-point k-mesh for the optics, 118 empty bands): 34 min on 16 vCPUs (Intel Xeon).", "r²SCAN single point with independent-particle optics (10 atoms, 98 k-points, 2,646-point k-mesh for the optics, 108 bands): 2.5 min on 16 vCPUs (Intel Xeon).", "r²SCAN single point with independent-particle optics (10 atoms, 4×4×4 k-mesh, 108 bands, k·p interpolation between the k-points): 62 s on 4 vCPUs (Intel Xeon).", "Together these used 10 vCPU-hours."]}}